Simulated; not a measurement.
{"series": "XPS lines: the dangling bond left at site 111 in a stack of SiO₂ on Si(001) (model 3), and in stacks of the same bonding, by the stack's biaxial strain", "what_changes": "the stack's biaxial strain. The atom with the hole differs too, as each member says", "about": "These values are gathered from the members' own records, and the series may have further members that aren't given here. A pair of members is compared in the methods that have both. The methods disagree on it if two put it in opposite orders, each by more than any stated margin, and it's otherwise too close to tell if one is within that margin. Signs are counted likewise. A percentage is null where the mean size is within the margin. Agreement between methods doesn't show that they're right.", "quantities": [{"quantity": "the change that the defect makes in an atom's O 1s binding energy, in eV, with the defect in charge 0", "methods_and_checks": ["XPS binding energies by ΔSCF in VASP 6.6.1, with plane waves to 420 eV and PAW potentials, in the screened hybrid HSE06, the meta-GGA r²SCAN and the GGA PBEsol, each self-consistent. A binding energy is the total energy with one core electron taken from one atom, less the ground state's, with the atoms held. The valence electrons relax about the hole. The hole is spherical and has no spin, and the other core electrons are frozen, so there are no multiplets, spin–orbit splittings, satellites or widths. The structures were relaxed beforehand in our DFT code's HSE06. The runs have the one k-point (¼, ¼, ¼). The electron leaves the cell, and the hole's periodic images are removed by this study's own solution of Komsa and Pasquarello's model, with the layers' calculated optical permittivities. That leaves a lone hole at its nearest interface, with the thick layer on each side going on for ever, and with any layer of under 8.5 Å between them as it is. No layer has free carriers. The defect has the lowest form that a search found near its site, from starts that were built by rule or proposed by learned potentials. It's named as it was built, and its bonds show what it became. Only a few of the added and near atoms have a hole. Most near ones were picked for a bond to an added atom or for the largest change of their potential in our DFT code, so they aren't typical. Each charge has the spin that a search for lower electronic states found in our DFT code, and keeps it with the hole. Of the charges that stayed at the defect, those given are up to three that HSE06 has lowest as the Fermi level crosses the gap of Si, with the one at its top, and the neutral one of a bare O vacancy. None under −4 was tried, and those over +4 only for some impurities and added protons. The defect's own images are removed by that model too, with static permittivities, and its cell is lined up with the clean stack at the far atoms. Each binding energy is calculated as a difference from the same line in a gas, and put on an absolute scale by the measured O 1s at 539.9 eV in H₂O (as given in Huang, J. Chem. Theory Comput., 20, 7990, 2024). A shift uses no measured value. The valence edge of Si is its bulk's, at the layer's middle in the clean stack, in each functional's own bands, and a crystal's includes spin–orbit coupling. Its distance from this cell's last filled level is our DFT code's, with r²SCAN's for PBEsol. A measurement from the Fermi level is higher by that level's height over the edge. Against measurements, this study's HSE06 values (r²SCAN's at metals) were off on average by 0.32 eV (28.4%) in 55 shifts of atoms at interfaces or defects (with the right sign in 50 of the 51 of 0.3 eV or more), 0.33 eV (12.1%) in 16 shifts between layers (with the right sign in 16 of the 16 of 0.3 eV or more) and 0.42 eV (42% of a typical shift of 1 eV) in 38 lines counted from another element's or from a metal's Fermi level. Our marks are 25% with nine right signs in ten for each of the first two groups, and 0.5 eV for the third. By those, the first misses. Without GeO₂'s values, whose miss led us to change Ge's PAW file, the first group was 0.29 eV (26.6%) off, and the first misses. 49 more measured values have no calculated one. A measured peak's assignment to a bonding is itself often inferred, and some were measured on another shell, as Ga's and Ge's 3d. Of the shifts in the first two groups, O's 12 were 0.50 eV (32.1%) off. As a test of the frozen core, HSE06's shifts between gas molecules were set against all-electron ΔSCF in PySCF: O 1s was, on average over 15 shifts, 0.02 eV (1%) off. Each value is one atom's, in one small model, and atoms of one bonding differ by a few tenths of an eV in a glass. The core is frozen but for the hole."], "members": [{"member": "+1.5%: a dangling bond on Si, backed by two Si and one O (built at H111), 0.8 Å into the Si from interface 2: O154, 1.6 Å from the defect's centre, with bonds to two Si", "HSE06": -0.05, "r²SCAN": -0.05, "PBEsol": -0.05}, {"member": "-1.5%: a dangling bond on Si, backed by two Si and one O (built at H111), 0.8 Å into the Si from interface 2: O154, 1.6 Å from the defect's centre, with bonds to two Si", "HSE06": -0.02, "r²SCAN": -0.01, "PBEsol": 0.0}, {"member": "0%: a dangling bond on Si, backed by two Si and one O (built at H111), 0.8 Å into the Si from interface 2: O154, 1.6 Å from the defect's centre, with bonds to two Si", "HSE06": -0.04, "r²SCAN": -0.03, "PBEsol": -0.03}], "agreement": {"margin": 0.1, "all methods": {"on_each_member's_sign": {"agree": 0, "disagree": 0, "too_close_to_tell": 3}, "on_each_pair's_order": {"agree": 0, "disagree": 0, "too_close_to_tell": 3}}, "r²SCAN against HSE06": {"on_each_member's_sign": {"agree": 0, "disagree": 0, "too_close_to_tell": 3}, "on_each_pair's_order": {"agree": 0, "disagree": 0, "too_close_to_tell": 3}, "mean_difference": 0.00667, "mean_absolute_difference_as_percent_of_the_mean_size": null, "mean_absolute_difference_in_changes_between_members_as_percent_of_their_mean_size": null}, "PBEsol against HSE06": {"on_each_member's_sign": {"agree": 0, "disagree": 0, "too_close_to_tell": 3}, "on_each_pair's_order": {"agree": 0, "disagree": 0, "too_close_to_tell": 3}, "mean_difference": 0.01, "mean_absolute_difference_as_percent_of_the_mean_size": null, "mean_absolute_difference_in_changes_between_members_as_percent_of_their_mean_size": null}}}, {"quantity": "the change that the defect makes in an atom's O 1s binding energy, in eV, with the defect in charge +1", "methods_and_checks": ["XPS binding energies by ΔSCF in VASP 6.6.1, with plane waves to 420 eV and PAW potentials, in the screened hybrid HSE06, the meta-GGA r²SCAN and the GGA PBEsol, each self-consistent. A binding energy is the total energy with one core electron taken from one atom, less the ground state's, with the atoms held. The valence electrons relax about the hole. The hole is spherical and has no spin, and the other core electrons are frozen, so there are no multiplets, spin–orbit splittings, satellites or widths. The structures were relaxed beforehand in our DFT code's HSE06. The runs have the one k-point (¼, ¼, ¼). The electron leaves the cell, and the hole's periodic images are removed by this study's own solution of Komsa and Pasquarello's model, with the layers' calculated optical permittivities. That leaves a lone hole at its nearest interface, with the thick layer on each side going on for ever, and with any layer of under 8.5 Å between them as it is. No layer has free carriers. The defect has the lowest form that a search found near its site, from starts that were built by rule or proposed by learned potentials. It's named as it was built, and its bonds show what it became. Only a few of the added and near atoms have a hole. Most near ones were picked for a bond to an added atom or for the largest change of their potential in our DFT code, so they aren't typical. Each charge has the spin that a search for lower electronic states found in our DFT code, and keeps it with the hole. Of the charges that stayed at the defect, those given are up to three that HSE06 has lowest as the Fermi level crosses the gap of Si, with the one at its top, and the neutral one of a bare O vacancy. None under −4 was tried, and those over +4 only for some impurities and added protons. The defect's own images are removed by that model too, with static permittivities, and its cell is lined up with the clean stack at the far atoms. Each binding energy is calculated as a difference from the same line in a gas, and put on an absolute scale by the measured O 1s at 539.9 eV in H₂O (as given in Huang, J. Chem. Theory Comput., 20, 7990, 2024). A shift uses no measured value. The valence edge of Si is its bulk's, at the layer's middle in the clean stack, in each functional's own bands, and a crystal's includes spin–orbit coupling. Its distance from this cell's last filled level is our DFT code's, with r²SCAN's for PBEsol. A measurement from the Fermi level is higher by that level's height over the edge. Against measurements, this study's HSE06 values (r²SCAN's at metals) were off on average by 0.32 eV (28.4%) in 55 shifts of atoms at interfaces or defects (with the right sign in 50 of the 51 of 0.3 eV or more), 0.33 eV (12.1%) in 16 shifts between layers (with the right sign in 16 of the 16 of 0.3 eV or more) and 0.42 eV (42% of a typical shift of 1 eV) in 38 lines counted from another element's or from a metal's Fermi level. Our marks are 25% with nine right signs in ten for each of the first two groups, and 0.5 eV for the third. By those, the first misses. Without GeO₂'s values, whose miss led us to change Ge's PAW file, the first group was 0.29 eV (26.6%) off, and the first misses. 49 more measured values have no calculated one. A measured peak's assignment to a bonding is itself often inferred, and some were measured on another shell, as Ga's and Ge's 3d. Of the shifts in the first two groups, O's 12 were 0.50 eV (32.1%) off. As a test of the frozen core, HSE06's shifts between gas molecules were set against all-electron ΔSCF in PySCF: O 1s was, on average over 15 shifts, 0.02 eV (1%) off. Each value is one atom's, in one small model, and atoms of one bonding differ by a few tenths of an eV in a glass. The core is frozen but for the hole."], "members": [{"member": "+1.5%: a dangling bond on Si, backed by two Si and one O (built at H111), 1.0 Å into the Si from interface 2: O154, 1.6 Å from the defect's centre, with bonds to two Si", "HSE06": 0.93}, {"member": "-1.5%: a dangling bond on Si, backed by two Si and one O (built at H111), 1.0 Å into the Si from interface 2: O154, 1.6 Å from the defect's centre, with bonds to two Si", "HSE06": 0.92}, {"member": "0%: a dangling bond on Si, backed by two Si and one O (built at H111), 1.0 Å into the Si from interface 2: O154, 1.6 Å from the defect's centre, with bonds to two Si", "HSE06": 0.94}]}]}